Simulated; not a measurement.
{"formula": "Ba4SrIn5Sn", "space_group": "P-6m2", "property": "electric field gradients and quadrupole couplings", "method": {"name": "r²SCAN", "program": "dft", "known_error": "In our tests on 74 crystals, 83 quadrupole couplings of various elements lay typically 10% from the measured ones, and within 25% four times in five, though small ones can be far off."}, "notes": ["The gradients are for atoms at rest. Vzz is the tensor's principal value of largest size. A coupling is the size of eQVzz/h, for the isotope's tabulated quadrupole moment Q (Stone, IAEA, INDC(NDS)-0833, 2021). A site's number counts its element's sites in the structure's order.", "Spin–orbit coupling is left out, which can move the gradients at and beside In and Sn. In our tests it moved some heavy elements' by next to nothing, and Bi's in Bi₂Se₃ by over half."], "caution": "Some of these results are doubtful; see the notes after them.", "structure": {"cell": {"a": 6.294, "c": 11.375}, "sites": [["Ba", "2g", 0, 0, 0.3225], ["Ba", "2h", "1/3", "2/3", 0.1959], ["Sr", "1e", "2/3", "1/3", 0], ["In", "2i", "2/3", "1/3", 0.2982], ["In", "3k", 0.4917, 0.5083, 0.5], ["Sn", "1a", 0, 0, 0]], "relaxed_in": "r²SCAN", "starting_structure": "a calculated one from the Open Quantum Materials Database"}, "values": {"sites": {"Ba1": {"Vzz_1e21_V_per_m2": -0.34, "asymmetry": 0.0, "isotope": "137Ba", "quadrupole_coupling_size_MHz": 1.94, "highest_NQR_line_MHz": 0.968}, "Ba2": {"Vzz_1e21_V_per_m2": -1.73, "asymmetry": 0.0, "isotope": "137Ba", "quadrupole_coupling_size_MHz": 9.86, "highest_NQR_line_MHz": 4.93}, "Sr": {"Vzz_1e21_V_per_m2": -4.13, "asymmetry": 0.0, "isotope": "87Sr", "quadrupole_coupling_size_MHz": 30.4, "highest_NQR_line_MHz": 5.07}, "In1": {"Vzz_1e21_V_per_m2": -2.95, "asymmetry": 0.0, "Vzz_axis": "along c", "isotope": "115In", "quadrupole_coupling_size_MHz": 55.0, "highest_NQR_line_MHz": 9.17}, "In2": {"Vzz_1e21_V_per_m2": 5.96, "asymmetry": 0.94, "Vzz_axis": "at right angles to c", "isotope": "115In", "quadrupole_coupling_size_MHz": 111, "highest_NQR_line_MHz": 17.1}, "Sn": {"Vzz_1e21_V_per_m2": -4.15, "asymmetry": 0.0}}}, "ground_state": {"method": "r²SCAN", "program": "dft", "energy_above_hull_meV_per_atom": 50, "magnetic_order": "none"}, "notes_on_the_results": {"notes": ["By Löwdin's projections, In1's p orbital along the axis of Vzz holds 0.79 electrons, and the two across it 0.72 each on average; In2's p orbital along the axis of Vzz holds 0.62 electrons, and the two across it 0.74 each on average. These counts move charge from anions to cations, so they compare only between sites with like neighbours, and to about 0.03 electron. In our tests an imbalance of under 0.2 electron followed the gradient poorly.", "At Ba1, Ba2, Sr and Sn, a coarser mesh of k-points may change the gradient by up to a quarter, or by 0.04 × 10²¹ V/m² where it is small.", "Where the asymmetry is near 1, Vzz's sign and axis say little."]}, "run_times": {"this_property": ["r²SCAN single point with electric field gradients (11 atoms, 600 k-points): 16 s on 16 vCPUs (AMD EPYC).", "r²SCAN single point with electric field gradients (11 atoms, 320 k-points): 33 s on 4 vCPUs (AMD EPYC).", "r²SCAN single point (11 atoms, 320 k-points): 43 s on 4 vCPUs (AMD EPYC).", "Together these used 9.3 vCPU-minutes."]}}